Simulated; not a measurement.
{"material": "amorphous Ta₇₁Ti₂₉ oxide", "nominal_atomic_percent": {"O": 70.19, "Ta": 21.16, "Ti": 8.64}, "how_its_cells_were_made": "The learned potential PET-MAD-S 1.6 cooled 6 melts of about 104 atoms (starting temperature 3900 to 4500 K) at 86 to 98 K/ps, with its pressure corrected to DFT's, to 45% of their starting temperature, and then to 300 K in a few ps. VASP, in r²SCAN+rVV10 without spin, then relaxed each glass's atoms and volume at 0 K. Springs kept the hot anions from pairing. So fast a quench leaves more disorder than a real glass has, and the composition may really crystallise or unmix.", "cell": "Number 1 of 6. One cell's values scatter about the glass's.", "atoms_in_the_cell": {"O": 73, "Ta": 22, "Ti": 9}, "structure": {"method": "A learned potential's quench, last relaxed in r²SCAN+rVV10 by our DFT code.", "cubic_cell_side_angstrom": 11.18, "positions_angstrom": {"O": [[8.74, 6.51, 2.06], [4.74, 8.36, 4.04], [6.97, 10.96, 6.9], [1.51, 8.82, 7.63], [7.9, 4.19, 10.1], [9.43, 0.89, 5.04], [7.71, 5.22, 6.82], [5.27, 4.23, 9.08], [2.82, 3.88, 6.47], [5.46, 3.33, 6.27], [2.21, 4.61, 1.8], [6.12, 2.43, 2.6], [3.79, 7.07, 10.28], [0.14, 0.21, 9.97], [9.75, 4.17, 5.11], [8.87, 7.65, 7.01], [9.84, 8.98, 2.9], [6.59, 6.57, 11.07], [9.91, 5.6, 10.3], [6.59, 6.75, 3.42], [1.87, 2.3, 8.44], [0.37, 9.07, 0.65], [9.34, 1.67, 8.84], [1.45, 0.23, 6.83], [8.12, 0.59, 2.66], [6.3, 6.57, 8.44], [4.73, 8.22, 1.45], [2.57, 9.62, 10.21], [2.74, 3.86, 10.64], [5.97, 10.81, 3.94], [8.99, 7.67, 11.14], [7.11, 9.05, 2.31], [4.27, 4.17, 4.1], [9.04, 6.47, 4.57], [1.12, 6.99, 9.54], [1.04, 11.11, 1.74], [11.09, 9.13, 5.74], [3.49, 10.68, 2.61], [1.28, 10.47, 4.07], [2.77, 7.08, 5.86], [0.58, 2.47, 5.95], [10.53, 8.89, 9.3], [4.17, 8.15, 8.05], [7.51, 1.76, 0.08], [10.75, 4.93, 2.75], [11.01, 3.13, 10.37], [8.12, 9.41, 4.81], [6.01, 1.03, 9.22], [0.46, 6.55, 1.02], [9.16, 2.86, 3.09], [6.24, 8.35, 6.44], [3.27, 2.23, 2.13], [5.7, 10.92, 0.96], [8.07, 4.29, 1.5], [4.85, 5.2, 1.52], [2.89, 1.45, 4.78], [3.24, 6.33, 3.39], [3.49, 9.75, 5.94], [6.05, 9.35, 9.88], [9.39, 10.11, 7.49], [4.2, 1.29, 7.12], [2.32, 1.15, 11.02], [0.59, 1.94, 3.32], [11.07, 6.56, 6.97], [9.97, 4.33, 7.78], [6.77, 1.64, 5.22], [7.04, 2.9, 8.0], [1.32, 5.16, 4.53], [4.86, 5.9, 6.24], [5.17, 2.85, 0.04], [8.37, 10.6, 10.34], [1.28, 7.85, 3.07], [7.2, 4.42, 4.21]], "Ta": [[1.25, 5.87, 2.67], [0.42, 9.4, 2.62], [4.9, 6.78, 2.61], [5.98, 4.86, 7.45], [4.38, 8.13, 5.96], [10.46, 2.35, 4.61], [10.71, 8.38, 7.39], [3.79, 3.69, 1.01], [2.56, 8.12, 9.14], [8.3, 5.81, 0.18], [9.67, 11.05, 9.13], [6.05, 1.47, 7.14], [5.54, 7.54, 9.78], [3.05, 5.27, 5.23], [8.18, 7.98, 3.29], [5.87, 3.23, 4.33], [10.83, 7.45, 10.78], [2.27, 0.97, 3.1], [2.35, 2.0, 6.65], [8.96, 4.85, 3.25], [5.18, 9.91, 2.51], [9.47, 5.65, 6.39]], "Ti": [[6.57, 11.03, 10.56], [1.56, 2.58, 10.15], [9.6, 3.57, 9.33], [1.41, 10.78, 11.09], [1.63, 9.95, 5.92], [6.43, 2.91, 9.9], [7.74, 9.24, 6.6], [7.72, 0.16, 4.34], [7.75, 2.22, 1.82]]}}, "density": {"method": "The volume that VASP's r²SCAN+rVV10 gave after the learned potential's quench.", "known_error": "It was 4% from the measured density (root mean square) in 45 oxide glasses and dense films.", "g_per_cm3": 6.63}, "thermal_conductivity": {"method": "Calculated by the harmonic theory of Allen and Feldman, in r²SCAN+rVV10 without spin, by our plane-wave PAW DFT code. That relaxed the cell's atoms again at its volume, to 0.003 eV/Å, and found its force constants by perturbation theory, at 500 eV and Γ. They were interpolated to 4×4×4 wavevectors, with the long-ranged forces of the Born charges. A mode's diffusivity sums its couplings to the others by the heat flux, and we gave that sum's delta function a Gaussian's standard deviation of 1.1 meV, which is four spacings of the lower half of the modes. The modes have Bose–Einstein statistics, and the structure is frozen at every temperature. Anharmonicity, the long free paths of sound waves, any electrons' heat and a film's interfaces are left out.", "known_error": "It usually reads low, and it failed its check on films. For about 55 bulk oxide glasses at room temperature, it gave a median 0.8 of the measured value, and 0.65 to 1.1 for eight in ten. About a quarter of those were measured as diffusivities, which we multiplied by our own heat capacities. For 19 oxide and nitride films the median was 0.8 too, but that range was 0.5 to 1.6, and it predicted the changes between one laboratory's films no better than assuming none. In–Zn and In–Ga–Zn oxides read 0.45 to 0.75, and no oxide of Hf or Zr could be checked. Other temperatures are nearly unchecked, and the cold values can be much lower still, as Si₃N₄'s was at 100 K.", "at_300_k_w_per_m_k": 0.746, "along_x_y_and_z_at_300_k_w_per_m_k": [0.738, 0.771, 0.728], "by_temperature_w_per_m_k": {"100 K": 0.377, "150 K": 0.516, "200 K": 0.616, "250 K": 0.69, "300 K": 0.746, "400 K": 0.818, "500 K": 0.862, "600 K": 0.889}}, "dielectric_response": {"method": "Perturbation theory in r²SCAN+rVV10 by our DFT code, on a shifted 2×2×2 mesh, with the ions' part from the harmonic modes at Γ. One soft mode can dominate that part in a cell.", "known_error": "These weren't themselves checked against measurements. In 356 oxide cells both constants were a median 2% above those of a method in VASP, whose static constant erred by about 25% against measured oxides. That one was 1.6 to 1.8 times too high for five of nine films with much La or Zr, and only 0.4 to 0.6 of the four highest measured constants, those of Nb₂O₅, SrTa₂O₆, LaLuO₃ and a bismuth borate.", "electronic_dielectric_constant": 4.55, "static_dielectric_constant": 23.7, "mean_born_charges_e": {"O": -2.55, "Ta": 6.34, "Ti": 5.18}}, "run_times": ["r²SCAN+rVV10 relaxation, perturbation theory with a field and Allen–Feldman sums in our DFT code (104 atoms): 704 s on 16 vCPUs (AMD EPYC)."]}